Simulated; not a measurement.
{"fragment": "Zn(acac)", "formula": "ZnC5H7O2", "abbreviations": {"acac": "acetylacetonate, C5H7O2"}, "face": "Mo(110)", "about": "Part of a network of reactions for the thermal atomic layer deposition of Mo on itself. The slab was cut from the crystal at rev-vdW-DF2's lattice (a = 3.149 Å), and is 6.7 Å thick, with its lowest 50% of atoms held. In rev-vdW-DF2's tests of this slab with Cl, CO and an adatom, a finer k-mesh than the energies' moved an energy of adsorption by up to 0.03 eV (1.5%), a wider cell (where the site was the same) by 0.02 eV (0.8%), and more held layers by 0.02 eV (0.9%), where the percentages are of those energies' mean size. ", "method": "Plane-wave PAW DFT. rev-vdW-DF2 made the structures and vibrations, from starts that learned potentials proposed, and r²SCAN+rVV10, optB88-vdW and RPBE are single points on those structures. optB88-vdW is close kin to rev-vdW-DF2, so their agreement shows little, and RPBE has no dispersion, so it binds large fragments too weakly. A star marks what is adsorbed. Each fragment is alone in its cell on a clean face, where a film that grows is crowded and rough. Energies are electronic, with no zero-point energy unless they say so. The slab is Mo64, with its lowest 32 atoms held, in a cell of 1.12 nm² by 25 Å, with a dipole correction. Its k-mesh is 2×2 shifted for structures and 3×3 for energies, which are extrapolated from a Gaussian smearing of 0.2 eV. Each energy had a search for lower electronic states. rev-vdW-DF2's also tested for a magnet, and the other methods have spin only where it found one. Free molecules and solids were relaxed in rev-vdW-DF2 too, in cells and meshes of their own, and each method has one cutoff for them and the slab. Atoms count as bonded within 1.22 times the sum of their covalent radii plus 0.1 Å, and hollows of different stacking aren't told apart. Wavenumbers are with the slab held still, so by the reduced mass the stretch of a bond to one of its atoms is too low, by up to about half where that atom is much the lighter.", "search": "The learned potential PET-MAD relaxed 112 starts, which were made by docking it at random sites. It then tried 96 changes to the lowest. Another learned potential relaxed 144 more starts. DFT relaxed 2 of the proposed structures.", "known_errors": ["Against 9 binding energies of H, O and small molecules on Ru, Rh and Ir, derived from measurements, the mean absolute error was 0.33 eV (29% of the mean size) in rev-vdW-DF2, 0.49 (43%) in r²SCAN+rVV10, 0.33 (29%) in optB88-vdW and 0.29 (25%) in RPBE. In rev-vdW-DF2, all of them were too strong. RPBE's error is mostly that of NH₃ and two alkanes, which it binds too weakly or not at all. In rev-vdW-DF2, 7 differences between them of over 0.2 eV (0.61 on average) were 25% off, and 100% had the right sign. So rev-vdW-DF2 missed our pass mark (0.2 eV and 25%, with differences under 50% off and 85% right in sign). Trends between faces are barely tested. No measured case had a halogen, a precursor or a large ligand, or was on Mo or a compound.", "In all 26 whole reactions that were checked against tabulated enthalpies (of metal halides, carbonyls and RuO₄), all four methods put the way from the gaseous precursor to the film too far uphill, by a mean 1.6 to 1.9 eV a molecule (47% to 57% of the mean size). Their spread doesn't show this error, and how it's shared among the steps is unknown.", "A random 75 early fragments were searched again, about three times as hard and from another seed. In rev-vdW-DF2 that found a state over 0.1 eV lower (3% of a mean formation energy) in 6 of them, by at most 0.8 eV. The larger ones among them had had about 50 to 65 starts on PET-MAD, where later ones have 112."], "first_starts_that_became_something_else_on_PET-MAD": {"Zn* + acac*": 18, "Zn(CH3C(O)CC(CH3)O)* + H*": 4, "ZnO(CH3CCC(CH3)O)* + H*": 1}, "run_times": ["a search for a fragment's poses with the learned potential PET-MAD (79 atoms): 526 s on 16 vCPUs (AMD EPYC).", "relaxations with a learned potential, and not DFT (79 atoms): 36 s on one shared H100.", "rev-vdW-DF2 relaxation of a slab, 3 runs (64 to 79 atoms): 29 to 558 s each on 16 vCPUs (AMD EPYC, Intel Xeon).", "rev-vdW-DF2 single point on a slab, with a search for lower electronic states, 2 runs (64 atoms): 20 to 281 s each on 16 vCPUs (AMD EPYC).", "r²SCAN+rVV10 single point on a slab, with a search for lower electronic states (64 atoms): 166 s on 16 vCPUs (AMD EPYC).", "optB88-vdW single point on a slab, with a search for lower electronic states (64 atoms): 41 s on 16 vCPUs (AMD EPYC).", "RPBE single point on a slab, with a search for lower electronic states (64 atoms): 45 s on 16 vCPUs (AMD EPYC)."]}